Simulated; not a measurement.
{"formula": "Ba2CaTaO6", "space_group": "C2/m", "property": "magnetocrystalline anisotropy and orbital moments", "method": {"name": "r²SCAN with spin–orbit coupling, by second variation with a local stand-in for r²SCAN's exchange–correlation kernel in the spins' response", "program": "dft", "known_error": "On 20 ferromagnetic metals in our tests, given their measured structures and orders, it had the measured easy direction for 15 and the anisotropy constant within a factor of two for 10, but another order can reverse its sign."}, "notes": ["These values belong to the calculated collinear order, which may well not be the real one, and another order would have others.", "The finest k-mesh has 2,304 points, with 93 empty bands and a smearing of 0.1 eV.", "An element's sites are numbered as they come in the structure.", "The remaining notes are on the crystal's structure and ground state.", "r²SCAN can give a metal moments that are too large, or that the real one lacks, and can choose the wrong order."], "caution": "The crystal's structure or ground state is in some doubt; see the notes after the results.", "values": {"anisotropy_constant_MJ_per_m3": null}, "structure": {"cell": {"a": 10.407, "b": 5.999, "c": 6.043, "beta": 125.37}, "sites": [["Ba", "4i", 0.2496, 0, 0.7477], ["Ca", "2a", 0, 0, 0], ["Ta", "2d", 0, 0.5, 0.5], ["O", "4i", 0.2684, 0, 0.2213], ["O", "8j", 0.0246, 0.2668, 0.2938]], "relaxed_in": "r²SCAN", "starting_structure": "a calculated one from the Open Quantum Materials Database"}, "ground_state": {"method": "r²SCAN", "program": "dft", "energy_above_hull_meV_per_atom": 81, "magnetic_order": "ferromagnetic", "kind_of_order_is_decided_in_this_method": false}, "notes_on_the_results": {"notes": ["None of the figures below is given as a value, since it is an oxide or a halide that comes out as a metal, which is often false and then spoils the anisotropy.", "Spin–orbit coupling is added to the collinear state by second variation. In r²SCAN the spin moments within atomic spheres are O1 0.17, O2 0.16 μB. The net spin moment gives μ₀M = 0.08 T.", "The easiest direction comes out as [0.98 0 1]. Spins along b cost 0.0032 meV per magnetic atom more, and along [−0.01 0 1], the hardest, 0.0041. The barrier between the first two is K = 0.0202 MJ/m³, to within about 0.0039 from the k-points and their smearing.", "Orbital moments within atomic spheres, in second variation, with the spins along [0.98 0 1] and then along b, and positive where parallel to the atom's spin: Ta −0.003 and −0.003; O1 0.005 and 0.002; O2 0.002 and 0.003 μB.", "The remaining notes are on the crystal's structure and ground state.", "The crystal's carriers and moments are those of holes in its anions' p bands. A functional without exact exchange spreads such holes too far, and so can a hybrid on the same symmetric structure. A real crystal would probably trap them, on single anions or in bonds between two, and not be a magnetic metal."]}, "run_times": {"this_property": ["r²SCAN single point with force-theorem magnetic anisotropy, 2 runs (10 atoms, 288 k-points, spin-polarised): 38 s and 2.4 min (2,304-point k-mesh for the non-self-consistent bands) on 16 vCPUs (AMD EPYC).", "pymatgen, Ewald sums of magnetic dipoles: 1 s on 4 vCPUs (Intel Xeon).", "Together these used 48 vCPU-minutes."]}}